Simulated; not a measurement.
{"formula": "Y3HfNi8", "space_group": "R3m", "property": "electric field gradients and quadrupole couplings", "method": {"name": "r²SCAN", "program": "our DFT code", "known_error": "In our tests on 74 crystals, 83 quadrupole couplings of various elements lay typically 10% from the measured ones, and within 25% four times in five, though small ones can be far off."}, "notes": ["The gradients are for atoms at rest. Vzz is the tensor's principal value of largest size. A coupling is the size of eQVzz/h, for the isotope's tabulated quadrupole moment Q (Stone, IAEA, INDC(NDS)-0833, 2021). A site's number counts its element's sites in the structure's order.", "Spin–orbit coupling is left out, which can move the gradients at and beside Hf. In our tests it moved some heavy elements' by next to nothing, and Bi's in Bi₂Se₃ by over half.", "The gradient at Ni1, Ni2, Ni3 and Ni4 is less sure than the known error says. In our repeats of gradients over 0.3 × 10²¹ V/m² that passed our other checks, our DFT code's and VASP's sizes differed by over a quarter at 17 of 48 sites of Ni and 12 of 44 of Ir, against 4% of all others."], "structure": {"cell": {"a": 4.986, "c": 24.463}, "sites": [["Y", "3a", 0, 0, 0], ["Y", "3a", 0, 0, 0.1257], ["Y", "3a", 0, 0, 0.5007], ["Hf", "3a", 0, 0, 0.6247], ["Ni", "3a", 0, 0, 0.3126], ["Ni", "3a", 0, 0, 0.8125], ["Ni", "9b", 0.1656, 0.8344, 0.8985], ["Ni", "9b", 0.1688, 0.8312, 0.3937]], "relaxed_in": "r²SCAN", "starting_structure": "a guess, made by putting other elements into a known structure and scaling its cell"}, "values": {"sites": {"Y1": {"Vzz_1e21_V_per_m2": 2.65, "asymmetry": 0.0}, "Y2": {"Vzz_1e21_V_per_m2": -0.64, "asymmetry": 0.0}, "Y3": {"Vzz_1e21_V_per_m2": -2.64, "asymmetry": 0.0}, "Hf": {"Vzz_1e21_V_per_m2": 1.06, "asymmetry": 0.0, "Vzz_axis": "along c (towards a neighbouring Y)", "isotope": "177Hf", "quadrupole_coupling_size_MHz": 86.3, "highest_NQR_line_MHz": 18.5}, "Ni1": {"Vzz_1e21_V_per_m2": -2.78, "asymmetry": 0.0, "isotope": "61Ni", "quadrupole_coupling_size_MHz": 10.9, "highest_NQR_line_MHz": 5.45}, "Ni2": {"Vzz_1e21_V_per_m2": -4.06, "asymmetry": 0.0, "isotope": "61Ni", "quadrupole_coupling_size_MHz": 15.9, "highest_NQR_line_MHz": 7.95}, "Ni3": {"Vzz_1e21_V_per_m2": -3.28, "asymmetry": 0.2, "isotope": "61Ni", "quadrupole_coupling_size_MHz": 12.9, "highest_NQR_line_MHz": 6.47}, "Ni4": {"Vzz_1e21_V_per_m2": -3.65, "asymmetry": 0.2, "isotope": "61Ni", "quadrupole_coupling_size_MHz": 14.3, "highest_NQR_line_MHz": 7.2}}}, "ground_state": {"method": "r²SCAN", "program": "our DFT code", "energy_above_hull_meV_per_atom": 52, "magnetic_order": "none"}, "notes_on_the_results": {"notes": ["At Y1, Y2, Y3, Ni1, Ni2, Ni3 and Ni4, a coarser mesh of k-points may change the gradient by up to a quarter, or by 0.04 × 10²¹ V/m² where it is small."]}, "run_times": {"this_property": ["Our DFT code, r²SCAN single point with electric field gradients (12 atoms, 1,323 k-points): 81 s on 16 vCPUs (Intel Xeon).", "Our DFT code, r²SCAN single point with electric field gradients (12 atoms, 500 k-points): 54 s on 4 vCPUs (Intel Xeon).", "Together these used 25 vCPU-minutes."]}}